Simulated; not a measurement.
{"formula": "TiTe2", "space_group": "P-3m1", "property": "dilute substitutional solute", "of": {"solute": "Se"}, "method": {"name": "r²SCAN+rVV10 supercell, relaxed in a fixed cell and corrected for its strain", "program": "dft", "known_error": "In pure non-magnetic metals, plain r²SCAN missed 22 measured heats of solution by 0.13 eV on average and up to 0.5, 32 changes of volume by 0.6 Å³ and up to 3.8, with transition metals' the worst, and 18 bindings with a vacancy by 0.07 eV and up to 0.2, and all three heats at saturation were 0.3 to 0.7 eV too high; no compound was checked."}, "notes": ["One atom of Se took the place of one of Te or Ti in a supercell of 54 atoms that repeats every 11.3 Å, and the atoms were relaxed in the fixed cell. Each of two unlike sites was calculated.", "The values leave out spin–orbit coupling."], "caution": "The crystal's structure or ground state is in some doubt; see the notes after the results.", "values": {"replaces": "Te", "heat_of_solution_from_its_element_eV": -1.27, "chemical_potential_of_the_replaced_atom_for_that_heat_from_its_element_eV": -0.6, "heat_of_solution_at_saturation_eV": 0.07, "change_of_volume_Å3_per_solute_atom": -2.6}, "structure": {"cell": {"a": 3.78, "c": 6.622}, "sites": [["Ti", "1a", 0, 0, 0], ["Te", "2d", "1/3", "2/3", 0.2565]], "relaxed_in": "r²SCAN+rVV10", "starting_structure": "a measured one from the Crystallography Open Database"}, "ground_state": {"method": "r²SCAN+rVV10", "program": "dft", "energy_above_hull_meV_per_atom": 0, "magnetic_order": "none"}, "notes_on_the_results": {"notes": ["Its heat of solution on Te is −1.27 eV, counted from trigonal Se (space group P3_121), so dissolving it gives off heat. That is for the growth of the host that favours the solute most, with a chemical potential, counted from the element at 0 K, of −0.60 eV for Te, in equilibrium with solid Ti₅Te₈ from the Materials Project. The heat would be 1.12 eV on Ti, in the growth that favours each. So those differences needn't be site preferences. The Se prefers the site of Te to that of Ti by 3.58 eV where the host is grown poorest in Te, and the site of Te to that of Ti by 1.79 eV where it is poorest in Ti. At saturation the heat on Te is 0.07 eV, with chemical potentials, counted from the elements at 0 K, of −0.73 eV for Se and 0.00 eV for Te, in equilibrium with solid TiTeSe from the Materials Project. The higher the heat at saturation, the less dissolves.", "With the Se on Te, relaxing moves the nearest atoms: 3 Ti by 0.07 Å inwards. The Se ends 0.24 Å off the site, and as nearest neighbours has 3 Ti at 2.55 Å. By the cell's stress and the host's bulk modulus, each atom of Se would shrink the crystal by 2.6 Å³, or 9% of a mean atom's volume. This state has no moments, and no run started with one on the solute.", "On Ti the Se would change the volume by +10.8 Å³, and has 6 Te at 2.80 Å.", "No site between the atoms was calculated. Each cell was relaxed again after the Se had been pushed 0.3 Å off its place, so that no symmetry could hold it. That gained no more than 0.02 eV. A lower form may still have been missed. Zero-point motion and the entropy of vibrations are left out.", "The remaining notes are on the crystal's structure and ground state.", "Only estimates put some other structures of this formula higher, so one may still be lower. They rest on stored DFT results in the DFT code's r²SCAN, shifted by a fit to the scale of the DFT code's r²SCAN+rVV10. Only the shift depends on structures that a learned potential relaxed."]}, "run_times": {"this_property": ["Choice of a supercell: 4 s on 16 vCPUs (Intel Xeon).", "r²SCAN+rVV10 single point, 3 runs (3 atoms, 2,250 k-points): 8 to 17 s each on 4 vCPUs (AMD EPYC), summing to 40 s.", "r²SCAN+rVV10 single point, 4 runs (54 atoms): from 48 s to 3.5 min (both of those: 5×5×5 k-mesh) on 16 vCPUs (AMD EPYC), summing to 6.5 min.", "r²SCAN+rVV10 relaxation in a fixed cell, 6 runs (54 atoms, 18 k-points): from 35 s to 2.1 min (both of those: 5 steps) on 16 vCPUs (AMD EPYC), summing to 7.1 min.", "Together these used 3.7 vCPU-hours.", "Its runs, timed or not, include those on the perfect crystal, but not any shared ones behind its elements' energies and its competing phases."]}}